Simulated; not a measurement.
{"formula": "Ba6As2IBr3", "space_group": "C2/m", "property": "orbital make-up of the electronic states", "method": {"name": "r²SCAN+rVV10, with Löwdin's projections of the states", "program": "our DFT code", "known_error": "In our tests on 61 crystals, our DFT code and VASP agreed within 0.05 eV on a centre and 1 point on a share nine times in ten, but another choice of orbitals often changes a share by 10 to 60% of itself, and typically moves a centre by 0.1 eV, or by 0.3 for an early metal's d and 0.7 for a metal's p."}, "notes": ["Our DFT code projects the states on free atoms' orbitals, made orthogonal by Löwdin's method, and our own script averages over energy, so counts and shares are approximate.", "A shell's centre is the mean energy of the middle 80% of its filled states, over all its element's atoms, and its marks are the means around their 10% and 90% points. Its count includes its share of the bonds, so a formally empty shell has one too.", "Energies are from the Fermi level, and states are counted down to −17 eV. A shell may have gaps between its marks, so its centre is a mean and needn't be a level. Weight in a distant band can pull a mark far out, and the centre too.", "Densities of states are of both spins, and are converged to about 5%, except beside narrow peaks and in dips. Those at the Fermi level are averaged over about 0.1 eV, so beside a steep edge they take in its tail.", "The rest of the states lies in shells that aren't named, such as most elements' outer s, or in no orbital, as between the atoms. Most metals' empty p shells aren't projected on, so their neighbours' counts and shares take in part of that weight.", "The empty d shell of Ba is projected on for the shares, and not for the counts.", "The d shell of Ba is wide enough to take in part of the neighbours' states, so its weight at the Fermi level can be too high.", "These states are calculated without spin–orbit coupling, which would split Ba 5p, Br 4p and I 5p."], "values": {"filled_shells": {"Ba 5p": {"electrons_per_atom": 5.9, "centre_eV": -14.78, "lower_mark_eV": -15.2, "upper_mark_eV": -14.3}, "As 4s": {"electrons_per_atom": 1.8, "centre_eV": -10.03, "lower_mark_eV": -11.4, "upper_mark_eV": -10.0}, "As 4p": {"electrons_per_atom": 5.0, "centre_eV": -2.13, "lower_mark_eV": -2.8, "upper_mark_eV": -1.9}, "I 5p": {"electrons_per_atom": 5.7, "centre_eV": -5.76, "lower_mark_eV": -6.4, "upper_mark_eV": -5.5}, "Br 4p": {"electrons_per_atom": 5.8, "centre_eV": -6.11, "lower_mark_eV": -6.5, "upper_mark_eV": -5.8}}, "states_at_the_fermi_level_per_eV_per_atom": 0.36, "mean_states_per_eV_per_atom_in_ranges_from_the_fermi_level": {"−1.5 to 0 eV": 0.11, "−0.3 to 0 eV": 0.31, "0 to 0.3 eV": 0.43, "0 to 1.5 eV": 0.69}, "shares_at_the_fermi_level_percent": {"Ba 5d": 89, "As 4p": 2, "Br 4p": 2, "I 5p": 1, "the rest": 6}, "states_at_the_fermi_level_per_eV_per_atom_of_its_element": {"Ba 5d": 0.64, "As 4s": 0.001, "As 4p": 0.052, "I 5p": 0.028, "Br 4p": 0.024}}, "structure": {"cell": {"a": 20.514, "b": 4.752, "c": 9.471, "beta": 101.7}, "sites": [["Ba", "4i", 0.1725, 0, 0.1067], ["Ba", "4i", 0.1721, 0, 0.5681], ["Ba", "4i", 0.4912, 0, 0.7341], ["As", "4i", 0.3341, 0, 0.6707], ["I", "2a", 0, 0, 0], ["Br", "2c", 0, 0, 0.5], ["Br", "4i", 0.3382, 0, 0.1665]], "relaxed_in": "r²SCAN+rVV10", "starting_structure": "a calculated one from the Alexandria database"}, "ground_state": {"method": "r²SCAN+rVV10", "program": "our DFT code", "energy_above_hull_meV_per_atom": 22, "magnetic_order": "none"}, "notes_on_the_results": {"notes": ["Within 1.5 eV of the Fermi level the density of states, per eV and atom and averaged over about 0.1 eV, is highest (1.00) at +1.35 eV. Unaveraged, it is under 0.002, as in a gap or a very light band, from about −1.78 to −0.93 eV."]}, "run_times": {"this_property": ["Our DFT code, r²SCAN+rVV10 single point with density of states, 2 runs (12 atoms, 256 k-points, 1,372-point k-mesh for the density of states): 2.5 to 3.0 min each on 16 vCPUs (Intel Xeon).", "Of these, the runs added for the analysis of the shells (methods run: r²SCAN+rVV10) used 39 vCPU-minutes.", "Of these, the runs added for the analysis of the Fermi level (methods run: r²SCAN+rVV10) used 47 vCPU-minutes.", "A calculation may also rest on runs that weren't added for it."]}}